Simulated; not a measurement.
{"formula": "LuFeB4", "space_group": "Pbam", "property": "electric field gradients and quadrupole couplings", "method": {"name": "r²SCAN", "program": "dft", "known_error": "In our tests on 74 crystals, none a known magnet or with a U, 83 quadrupole couplings lay typically 10% from the measured ones, but small ones can be far off, and in four salts with nearly degenerate d orbitals Fe's Mössbauer splittings were mostly 1.6 to 3 times too large."}, "notes": ["The gradients are for atoms at rest. Vzz is the tensor's principal value of largest size. A coupling is the size of eQVzz/h, for the isotope's tabulated quadrupole moment Q (Stone, IAEA, INDC(NDS)-0833, 2021). A site's number counts its element's sites in the structure's order.", "Spin–orbit coupling is left out, which can move the gradients at and beside Lu. In our tests it moved some heavy elements' by next to nothing, and Bi's in Bi₂Se₃ by over half.", "The gradients are those of the magnetic state, whose order, uneven filling of the orbitals or slight distortion can give a site a gradient or an asymmetry that the structure's symmetry forbids. Where it makes a site's atoms differ, the largest is given. An NQR line leaves out the hyperfine field of that order, which would split it.", "The remaining notes are on the crystal's structure and ground state.", "r²SCAN can give a metal moments that are too large, or that the real one lacks, and can choose the wrong order."], "caution": "Some of these results are doubtful; see the notes after them.", "structure": {"cell": {"a": 5.825, "b": 11.262, "c": 3.338}, "sites": [["Lu", "4g", 0.1274, 0.1498, 0], ["Fe", "4g", 0.1293, 0.4143, 0], ["B", "4h", 0.0227, 0.6924, 0.5], ["B", "4h", 0.1133, 0.5473, 0.5], ["B", "4h", 0.1373, 0.9682, 0.5], ["B", "4h", 0.2162, 0.8155, 0.5]], "relaxed_in": "r²SCAN", "starting_structure": "a calculated one from the Materials Project"}, "values": {"sites": {"Lu": {"Vzz_1e21_V_per_m2": -4.98, "asymmetry": 0.02, "isotope": "175Lu", "quadrupole_coupling_size_MHz": 420, "highest_NQR_line_MHz": 90.0}, "Fe": {"Vzz_1e21_V_per_m2": -1.23, "asymmetry": 0.43}, "B1": {"Vzz_1e21_V_per_m2": 0.78, "asymmetry": 0.45, "Vzz_axis": "along c", "isotope": "11B", "quadrupole_coupling_size_MHz": 0.761, "highest_NQR_line_MHz": 0.393}, "B2": {"Vzz_1e21_V_per_m2": 0.85, "asymmetry": 0.23, "Vzz_axis": "along c", "isotope": "11B", "quadrupole_coupling_size_MHz": 0.83, "highest_NQR_line_MHz": 0.419}, "B3": {"Vzz_1e21_V_per_m2": 0.84, "asymmetry": 0.55, "Vzz_axis": "along c", "isotope": "11B", "quadrupole_coupling_size_MHz": 0.827, "highest_NQR_line_MHz": 0.434}, "B4": {"Vzz_1e21_V_per_m2": 0.54, "asymmetry": 0.88, "Vzz_axis": "along c", "isotope": "11B", "quadrupole_coupling_size_MHz": 0.528, "highest_NQR_line_MHz": 0.296}}}, "ground_state": {"method": "r²SCAN", "program": "dft", "energy_above_hull_meV_per_atom": 0, "magnetic_order": "antiferromagnetic", "kind_of_order_is_decided_in_this_method": false}, "notes_on_the_results": {"notes": ["By Löwdin's projections, B1's p orbital along the axis of Vzz holds 0.87 electrons, and the two across it 0.87 each on average; B2's p orbital along the axis of Vzz holds 0.89 electrons, and the two across it 0.88 each on average; B3's p orbital along the axis of Vzz holds 0.86 electrons, and the two across it 0.88 each on average. These counts move charge from anions to cations, so they compare only between sites with like neighbours, and to about 0.03 electron. In our tests an imbalance of under 0.2 electron followed the gradient poorly.", "At Lu and Fe, a coarser mesh of k-points may change the gradient by up to a quarter, or by 0.04 × 10²¹ V/m² where it is small.", "Where the asymmetry is near 1, Vzz's sign and axis say little.", "The remaining notes are on the crystal's structure and ground state.", "The magnetic order is undecided, since the lowest states are too close to rank with confidence."]}, "run_times": {"this_property": ["r²SCAN single point with electric field gradients, 2 runs (24 atoms, spin-polarised): 61 s (396 k-points) and 2.3 min (832 k-points) on 16 vCPUs (AMD EPYC).", "r²SCAN single point (24 atoms, 396 k-points, spin-polarised): 1.8 min on 16 vCPUs (AMD EPYC).", "Together these used 81 vCPU-minutes."]}}